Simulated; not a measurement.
{"formula": "La3AuSnSe7", "space_group": "P6_3", "property": "refractive index and optical absorption", "method": {"name": "r²SCAN+rVV10 by independent particles, moved to HSE06's gap, without excitons, local fields, phonons or spin–orbit coupling", "program": "dft", "known_error": "In our tests on 54 crystals with direct gaps over 1.2 eV, it missed the refractive index measured below the gap by 3% on average, while Abbe numbers were about a quarter too high, and absorption near the edge was often only half the measured."}, "notes": ["If p, d or f levels of Au form a band edge, spin–orbit coupling mixes them, which can brighten a weak or forbidden transition, though not one that parity forbids, and can shrink the spread between polarisations. r²SCAN+rVV10 misplaces the f levels of La, so the transitions from or to them are unreliable.", "The onsets share the error of HSE06's gap. In our tests on 150 semiconductors to which it gave 1 to 4 eV, HSE06 missed the measured gap by 0.3 eV on average, and was up to about 1 eV too narrow in ionic ones.", "Coordinates of k are in the reciprocal axes of the conventional cell.", "The remaining notes are on the crystal's structure and ground state.", "The gap in r²SCAN+rVV10 is typically 20 to 30% too narrow, by our tests."], "caution": "Some of these results are doubtful; see the notes after them.", "values": {"refractive_index_at_long_wavelengths": 2.85, "electronic_permittivity": 8.13, "refractive_index_at_589_nm": 3.18, "refractive_index_at_589_nm_by_polarisation": {"across c": 3.21, "along c": 3.12}, "birefringence_at_long_wavelengths": 0.078, "birefringence_at_589_nm": 0.091, "abbe_number": null, "onset_of_direct_absorption_at_1_per_μm_eV": 2.48, "onset_above_band_gap_eV": 0.31, "onset_of_direct_absorption_at_10_per_μm_eV": 2.72, "direct_absorption_at_589_nm_per_μm": 0, "efficiency_of_an_ideal_solar_cell_0.5_μm_thick_by_direct_absorption_percent": 11.9}, "structure": {"cell": {"a": 10.801, "c": 6.294}, "sites": [["La", "6c", 0.1347, 0.3562, 0], ["Au", "2a", 0, 0, 0.468], ["Sn", "2b", "1/3", "2/3", 0.5823], ["Se", "2b", "1/3", "2/3", 0.1869], ["Se", "6c", 0.0879, 0.5721, 0.7493], ["Se", "6c", 0.1032, 0.2688, 0.4811]], "relaxed_in": "r²SCAN+rVV10", "starting_structure": "a guess, made by putting other elements into another crystal's structure, and relaxing or resizing it with learned potentials"}, "ground_state": {"method": "r²SCAN+rVV10", "program": "dft", "energy_above_hull_meV_per_atom": 0, "magnetic_order": "none"}, "notes_on_the_results": {"notes": ["Every transition is moved up by 0.51 eV, which makes the least direct gap 2.19 eV, as in HSE06. That is also its band gap, to within 0.02 eV.", "The transition across r²SCAN+rVV10's least direct gap, at a point near k = (0, 0, 0.33), is forbidden or nearly so: its Kane energy 2|p|²/m is under 0.01 eV. The first transition at that point whose mean Kane energy is 1 eV or more lies 0.67 eV higher.", "Some polarisation reaches 1 per μm at 2.44 eV, and at 2.58 eV all of them do, a spread of 0.13 eV. By axis, it is first reached at 2.44 eV across c and 2.58 eV along c.", "Up to 9 eV, the mean ε₂, smoothed by 0.1 eV, has peaks of 11 at 4.4 eV and 11 at 5.6 eV.", "The mean index rises by 0.4620 from 656 to 486 nm, for an Abbe number of 4.7, which doesn't count, since the crystal absorbs at or near those wavelengths.", "Sunlight (AM1.5G) offers 11.0 mA/cm² above the band gap of 2.18 eV, of which a film 500 nm thick on a mirror, with no reflection at its front, absorbs 6.9. With only the radiative loss of a perfect absorber with that gap, a film's efficiency would be 11.9%.", "Spin–orbit coupling, which is left out, narrows the least direct gap by 0.07 eV, and may move the onsets by as much."]}, "run_times": {"this_property": ["HSE06 single point with band energies (24 atoms, 36 k-points, bands at 3 k-points): 1.8 min on 32 vCPUs (AMD EPYC).", "r²SCAN+rVV10 single point with independent-particle optics (24 atoms, 45 k-points, 364 bands, k·p interpolation between the k-points): 4.9 min on 4 vCPUs (AMD EPYC).", "r²SCAN+rVV10 single point with independent-particle optics (24 atoms, 45 k-points, 1 k-point for the optics, 115 empty bands): 43 s on 16 vCPUs (AMD EPYC).", "Together these used 87 vCPU-minutes."]}}